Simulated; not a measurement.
{"formula": "Ca3AuZn2", "space_group": "P4/mmm", "property": "Bader charges", "method": {"name": "r²SCAN, with Bader's analysis of the density", "program": "our DFT code", "known_error": "In our tests on over 100 crystals, our DFT code's and VASP's mean charges of an element differed by 0.01 e in the median, and by about 0.3 e at most, in perchlorates, where our DFT code's match a calculation with all the electrons."}, "notes": ["Sites are numbered by element in the order of the structure's list, and are given only where an element's atoms differ by 0.05 e or more.", "A Bader charge is not an oxidation state: in a salt it's usually smaller, and in an alloy it also counts how the atoms share the space.", "Our own script averages the atoms' charges, and gives any maximum of the density on a bond between two like atoms of a non-metal or metalloid to those atoms.", "Electrons between the atoms, as in an electride, count as an atom's unless the density has a maximum there.", "The values leave out spin–orbit coupling."], "values": {"mean_charges_e": {"Ca": 1.32, "Au": -1.52, "Zn": -1.22}, "charges_of_unlike_sites_e": {"Ca1": 1.28, "Ca2": 1.34}, "mean_basin_volumes_Å3": {"Ca": 14.8, "Au": 34.8, "Zn": 32.4}}, "structure": {"cell": {"a": 3.646, "c": 10.844}, "sites": [["Ca", "1a", 0, 0, 0], ["Ca", "2g", 0, 0, 0.3374], ["Au", "1d", 0.5, 0.5, 0.5], ["Zn", "2h", 0.5, 0.5, 0.1649]], "relaxed_in": "r²SCAN", "starting_structure": "a calculated one from the Alexandria database"}, "ground_state": {"method": "r²SCAN", "program": "our DFT code", "energy_above_hull_meV_per_atom": 60, "magnetic_order": "none"}, "run_times": {"this_property": ["Our DFT code, r²SCAN single point with Bader charges (6 atoms, 588 k-points): 14 s on 4 vCPUs (AMD EPYC)."]}}